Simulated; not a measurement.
{"formula": "Ca2MgGa3", "space_group": "Cm", "property": "optical response and colour of a metal", "method": {"name": "r²SCAN", "program": "dft", "known_error": "In our tests on 21 metals, its reflectance near 633 nm missed the measured one by 4 percentage points in the median, but by 19 to 28 in copper, TiN and AuAl₂, and in an earlier test by 38 in VN."}, "notes": ["The spectrum is that of independent particles, without local fields or spin–orbit coupling. The free electrons' damping isn't calculated, but taken as 0.1 eV. The transitions between bands are smeared by 0.1 eV, and their lifetimes, which would smooth peaks and dips, are left out.", "A reflectance is a flat surface's at normal incidence, and the colour is that of its mirror reflection in daylight. They and ε are means over polarisations. The film is free-standing and has that mean ε, and the sunlight is AM1.5G. The sphere is far smaller than the wavelength, and a value for a range is a mean over photon energy.", "The lowest plasmon is taken as the first energy at which ε₁ rises through zero with an ε₂ under 2, or under 5 if that zero is sharp. The strongest peak of energy loss can lie far higher. Over 8 eV ε₁ often grazes zero, so the plasmon can be many eV wide, and another zero could have counted. Its energy hasn't been tested against measurement."], "values": {"unscreened_plasma_energy_of_free_electrons_eV": 3.63, "least_unscreened_plasma_energy_over_polarisations_eV": 2.59, "polarisation_of_plasmon_and_onset": "in the direction in which the crystal conducts best", "lowest_plasmon_eV": 12.36, "interband_onset_eV": null, "reflectance_percent": {"450 nm": 59, "550 nm": 60, "633 nm": 60, "650 nm": 59}, "permittivity_at_633_nm": {"ε1": 2.7, "ε2": 31}, "interband_ε2": {"0.5 eV": 18, "0.75 eV": 26, "1 eV": 20, "1.25 eV": 20, "1.5 eV": 27, "2 eV": 31, "3 eV": 14, "5 eV": 4.8}, "colour_CIELAB": {"L*": 82, "a*": -1, "b*": 0, "C*": 1}, "sunlight_absorbed_by_an_opaque_piece_percent": 43, "daylight_through_a_10_nm_film_percent": 16, "width_of_hyperbolic_range_eV": 0.0, "absorption_of_a_small_sphere_in_water_um2_per_um3": {"400 to 700 nm": 13, "700 to 1350 nm": 4.2}, "mean_interband_ε2_from_800_to_2500_nm": 22}, "structure": {"cell": {"a": 10.709, "b": 4.486, "c": 7.482, "beta": 131.14}, "sites": [["Ca", "2a", 0, 0, 0], ["Ca", "2a", 0.1078, 0, 0.6198], ["Mg", "2a", 0.3852, 0, 0.2174], ["Ga", "2a", 0.3949, 0, 0.6069], ["Ga", "2a", 0.7028, 0, 0], ["Ga", "2a", 0.7237, 0, 0.3994]], "relaxed_in": "r²SCAN", "starting_structure": "a guess, made by putting other elements into another crystal's structure, and relaxing or resizing it with learned potentials"}, "ground_state": {"method": "r²SCAN", "program": "dft", "energy_above_hull_meV_per_atom": 28, "magnetic_order": "none"}, "notes_on_the_results": {"notes": ["The free electrons' plasma energy is 3.63 eV (4.1 nearly perpendicular to the ab plane, 4.0 along b and 2.6 at 10° from a). The plasmon is given for light polarised in the direction in which the crystal conducts best. That polarisation's ε₁ first rises through zero at 1.10 eV, but with an ε₂ of 23 that is too damped to count as a plasmon. The lowest zero that is sharp, or has little loss, is the plasmon at 12.36 eV.", "Up to 8 eV, the mean ε₂ of the transitions between bands has local peaks of 26 at 0.8 eV and 31 at 1.9 eV. For light polarised in the direction in which the crystal conducts best, the ε₂ of the transitions between bands is already over 1 at 0.3 eV, the lowest energy that is looked at, so no onset is given. A clear window, in which it stays under 1 just above the plasmon, is looked for only where the plasmon lies under 5 eV.", "At 633 nm, by axis, ε is −0.28 + 26i along b, 0.15 + 30i at 66° from c and 8.1 + 38i at 24° from a. Depending on the polarisation, the reflectance runs from 58 to 61%, a contrast of 3 points.", "The absorption of a small sphere of it in water has no strong, clear peak between 0.5 and 5 eV, but rises to 112 μm² per μm³ by 5 eV. The sphere's plasmon needs ε₁ near −3.5 and a small ε₂.", "From 0.48 eV to 1.12 eV, ε₁ is negative for one polarisation and positive for another, and that is the widest of several such stretches. But to count as hyperbolic it has to be larger in size than ε₂ in both, and no such range is 0.05 eV wide. Within that stretch it comes nearest at 0.57 eV, where ε is −17 + 30i along b and 9.1 + 17i along a."]}, "run_times": {"this_property": ["r²SCAN single point with independent-particle optics (6 atoms, 480 k-points, 240-point k-mesh for the optics, 84 bands, k·p interpolation between the k-points): 1.9 min on 4 vCPUs (AMD EPYC)."]}}